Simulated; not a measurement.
{"formula": "Mg2IrPt", "space_group": "P4/mmm", "property": "Mössbauer parameters", "of": {"nucleus": "193Ir"}, "method": {"name": "r²SCAN", "program": "dft", "known_error": "These runs use's own PAW data, which differ from the ground state's."}, "notes": ["Spin–orbit coupling is left out, which can move the gradients at and beside Ir and Pt. In our tests it moved some heavy elements' by next to nothing, and Bi's in Bi₂Se₃ by over half."], "caution": "The crystal's structure or ground state is in some doubt; see the notes after the results.", "structure": {"cell": {"a": 3.122, "c": 6.165}, "sites": [["Mg", "2g", 0, 0, 0.2437], ["Ir", "1c", 0.5, 0.5, 0], ["Pt", "1d", 0.5, 0.5, 0.5]], "relaxed_in": "r²SCAN", "starting_structure": "a calculated one from the Alexandria database"}, "values": {"sites": {"Ir": {"isomer_shift_mm_per_s": -0.34, "quadrupole_splitting_mm_per_s": 0.77, "Vzz_1e21_V_per_m2": 4.99, "asymmetry": 0, "Vzz_axis": "along c"}}}, "ground_state": {"method": "r²SCAN", "program": "dft", "energy_above_hull_meV_per_atom": 38, "magnetic_order": "none"}, "notes_on_the_results": {"notes": ["The parameters are for atoms at rest. Velocities are for the γ ray of 73 keV. The splitting has the sign of eQVzz, for the ground level's tabulated quadrupole moment Q of +751 mb (Stone, IAEA, INDC(NDS)-0833, 2021).", "By Löwdin's projections in the DFT code, Ir's d orbitals hold 8.62 electrons, and dxy + dx²−y² − (dxz + dyz)/2 − dz² is −0.01, with z along the axis of Vzz. These counts move charge from anions to cations, so they compare only between sites with like neighbours, and to about 0.03 electron. A positive imbalance makes Vzz more positive, but uneven p orbitals, which aren't counted, often outweigh it.", "The isomer shift is against Ir metal, from the density at the nucleus by a straight line that is fitted to the measured shifts of 7 sites. So few sites make the known error itself unsure, and five of them are complex ions, which we calculated in salts of our own choice.", "The remaining notes are on the crystal's structure and ground state.", "Another structure of this formula, one from the Materials Project in space group Fm-3m, lies 5 meV per atom below the crystal.", "Spin–orbit coupling takes the ground state's density of states at the Fermi level from 0.34 to 0.42 per eV per atom."]}, "run_times": {"this_property": ["r²SCAN single point with electric field gradients (4 atoms, 16,250 k-points): 2.4 min on 4 vCPUs (Intel Xeon).", "r²SCAN single point with electric field gradients on a coarser k-mesh as a check (4 atoms, 6,498 k-points): 64 s on 4 vCPUs (Intel Xeon).", "r²SCAN single point (4 atoms, 3,388 k-points): 23 s on 4 vCPUs (Intel Xeon).", "Together these used 15 vCPU-minutes."]}}